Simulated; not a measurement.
{"title": "SbH₂* → SbH* + H*, at the two atoms of one dimer (Ge–SbH₂ and Ge–H) on Ge(001)-2×1", "sort": "decomposition of an adsorbed fragment", "process": "epitaxy on Ge from the vapour, or its doping, pretreatment or contamination", "equation": "SbH₂* → SbH* + H*", "surface": "Ge(001)-2×1: rows of dimers, eight to a cell. It is clean but for the reacting site. The site is the two atoms of one dimer (Ge and Ge), of which the first bears SbH₂ and the second H. In the equation, * marks a group on the surface.", "series": [{"series": "decomposition of an adsorbed fragment, as the reaction changes (crystal: Ge; face: (001)-2×1; cover of the other sites: none; site: the two atoms of one dimer; other atom's group: H)", "what_changes": "the reaction", "here": "SbH₂* → SbH* + H*, at the two atoms of one dimer (Ge–SbH₂ and Ge–H)"}, {"series": "decomposition of an adsorbed fragment, as the crystal changes (reaction: SbH₂* → SbH* + H*; face: (001)-2×1; cover of the other sites: none; site: the two atoms of one dimer; other atom's group: H)", "what_changes": "the crystal", "here": "Ge, at the two atoms of one dimer (Ge–SbH₂ and Ge–H)"}, {"series": "decomposition of an adsorbed fragment, as the site changes (reaction: SbH₂* → SbH* + H*; crystal: Ge; face: (001)-2×1; cover of the other sites: none; other atom's group: H)", "what_changes": "the site", "here": "at the two atoms of one dimer (Ge–SbH₂ and Ge–H)"}], "method": {"slab": "The slab has 7 atomic layers, and was built at the bulk's r²SCAN+rVV10 lattice constants. Its lowest two layers are held, as is the underside's ending of H. The top's reconstruction and cover were chosen, and weren't tested against others. For this record DFT relaxed all but the 64 held atoms of the slab's 148 (Ge₁₁₂SbH₃₅), in a periodic cell of 16.00 by 16.00 Å at 90° (2.56 nm²) that is 25 Å high.", "dft": "Plane-wave PAW DFT in our DFT code, with a cutoff of 510 eV (around which the plane waves fade out), the single k-point (0.25, 0.25), Gaussian smearing of 0.02 eV and a dipole correction. Structures were converged on r²SCAN+rVV10's own forces, to 0.03 eV/Å unless a doubt says otherwise, by our optimiser, in which a learned potential only chooses the next point. Each energy is then a single point with a search for lower electronic states, magnetic ones included. The values in HSE06-D3(BJ), rev-vdW-DF2 and RPBE are such single points on r²SCAN+rVV10's structures, and not those methods' own minima or saddles. RPBE has no dispersion term, so can put a state that dispersion binds, as it does a large adsorbed molecule, far too high.", "search": "Paths were searched with the potential PET-MAD (PET-MAD-S 1.6, learned from r²SCAN without spin), with D3(BJ) added. From 4 choices of reacting atoms it relaxed 328 poses with the bonds half made, tried to climb from 48 of them to saddles, and drove the bonds from 30 other starts, and found 7 paths, repeats included. The choices were of these sorts: the group's H moves to a surface Ge atom that is two bonds from its site, and its Sb atom bonds to a surface Ge atom that is bonded to its site; the group's H moves to a surface Ge atom that is two bonds from its site, and its Sb atom bonds to a surface Ge atom that is two bonds from its site. One of the lowest paths was then tried in DFT. A path, or another reaction altogether, may exist.", "zero_point_terms": "They are harmonic, from the vibrations of 12 atoms at and around the reacting bonds, with all the others held. Each is for r²SCAN+rVV10's own states, and needn't suit a method whose value is between others.", "warnings": "The optimiser's points go through the program's interface for dynamics, which can warn of a trajectory's energy whenever the search jumps to an unrelated structure. A real change of electronic state at a given structure shows against its single point, and is then listed as a doubt."}, "known_errors": ["This sort of step missed our check against measurements. Against a barrier that we estimated from the measured lifetime of SiH₃ on Si(001) and an assumed prefactor, with zero-point terms added and the lowest of our mechanisms, r²SCAN+rVV10 was 0.34 eV too low (36% of its size). On the same structures the error was 0.34 eV (37%) in HSE06-D3(BJ), 0.53 eV (56%) in rev-vdW-DF2, 0.40 eV (43%) in RPBE.", "In 94 random steps of this kind, a second search with two to four times the tries found a path more than 0.1 eV lower, or one with no barrier, in 6, where barriers averaged 1.0 eV. Six slower ones hadn't ended, and neither search can find a mechanism that wasn't among its routes.", "On our structures, mostly of non-metals, VASP's single points repeated 133 of r²SCAN+rVV10's barriers to 0.008 eV on average (1% of their mean size), and 159 reaction energies to 0.012 eV (1%). A finer k-mesh moved such values by under 0.01 eV on average (under 1%), and by 0.17 eV at most.", "Energies are electronic ones, extrapolated to no smearing, with no zero-point, thermal or entropy terms and no spin–orbit coupling. They hold for this slab and coverage, and the slab's size wasn't varied for this case."], "reacting_bonds": {"where_the_product's_search_began": "the group's H moves to a surface Ge atom that is two bonds from its site, and its Sb atom bonds to a surface Ge atom that is two bonds from its site", "bonds_to_form": ["H147–Ge15", "Sb146–Ge7"], "bonds_to_break": ["Sb146–H147"]}, "outcome": "No path for this step was found, so the barrier is unknown. One search ended thus: “A fragment took another site first.” The surface after the step is the product that the potential put first, relaxed by DFT. The lowest product found is another.", "values": [{"quantity": "barrier", "definition": "No path was found.", "eV": null}, {"quantity": "reaction energy", "definition": "The energy of the surface after the step less that of the surface before the step. It's negative where the step releases energy. The surface after is the lowest of 2 relaxed forms.", "eV": {"r²SCAN+rVV10": -0.31, "HSE06-D3(BJ)": -0.21, "rev-vdW-DF2": -0.29, "RPBE": -0.12}, "agreement": "The slab's 3 methods with dispersion agree on the sign, and span 0.10 eV, or 32% of r²SCAN+rVV10's value. RPBE, without dispersion, has the same sign as r²SCAN+rVV10.", "zero_point_term_to_add_eV": {"r²SCAN+rVV10": 0.01}}, {"quantity": "reaction energy to the lowest product found", "definition": "The same equation's energy, to the lowest product of a separate search over sites and conformers, which was built by rule and relaxed by DFT. No path to that product was calculated. This case's series take this value. Its route or site, before it relaxed: the group's Sb atom bridges to a Ge atom of the next dimer along the row, and what it loses takes that dimer's other atom. In it Ge15 is bonded to Ge27, Ge16, Ge31 and Sb146; Ge16 is bonded to H147, Ge28, Ge32 and Ge15; Sb146 is bonded to H148, Ge15 and Ge11; H147 is bonded to Ge16.", "eV": {"r²SCAN+rVV10": -0.75, "HSE06-D3(BJ)": -0.66, "rev-vdW-DF2": -0.55, "RPBE": -0.5}, "agreement": "The slab's 3 methods with dispersion agree on the sign, and span 0.20 eV, or 27% of r²SCAN+rVV10's value. RPBE, without dispersion, has the same sign as r²SCAN+rVV10."}], "states": {"about": "All of these are r²SCAN+rVV10's, unless a key names another method. An atom's number is its place in the cell, and a bonded neighbour is any atom within about 1.3 times the sum of the covalent radii, which at a saddle can be a mere contact. Energies count from the surface before the step, with any arriving gas far away. Stiff vibrations are the harmonic ones above 1300 cm⁻¹, of the atoms around the reacting bonds alone. Bader's charges are left out where their basins were doubtful, and on a slab with covalent bonds between like atoms, where their signs can mislead. Löwdin's are on another scale, and are too positive by the electrons that their orbitals miss, as their mean shows. A slab's gap and edges are those of the whole thin slab at its k-points, surface states and underside included, so they aren't the material's own. Those points omit Γ, so they can overstate even the slab's gap, and serve only to compare states. The dipole is the whole cell's, and is positive where its positive end is on top.", "in_order": [{"state": "the surface before the step", "is": "a minimum", "energy_eV": 0.0, "lengths_Å": {"H147–Ge15": 3.39, "Sb146–Ge7": 4.39, "Sb146–H147": 1.72}, "stiff_vibrations_per_cm": [1882, 1912], "bonded_neighbours_Å": {"Ge7": "Ge8 2.51, Ge19 2.53, Ge23 2.53", "Ge15": "Ge16 2.51, Ge31 2.53, Ge27 2.53", "Sb146": "H147 1.72, H148 1.72, Ge11 2.64", "H147": "Sb146 1.72"}, "loewdin_charges_e": {"Ge7": -0.11, "Ge15": -0.1, "Sb146": 0.26, "H147": -0.06, "mean of all atoms": 0.03}, "gap_eV": {"r²SCAN+rVV10": 0.74, "HSE06-D3(BJ)": 1.09}, "band_edges_from_the_vacuum_eV": {"r²SCAN+rVV10": {"highest_filled": -5.09, "lowest_empty": -4.35}, "HSE06-D3(BJ)": {"highest_filled": -5.2, "lowest_empty": -4.1}}, "dipole_e_Å": -0.04}, {"state": "the surface after the step", "is": "a minimum", "energy_eV": -0.31, "lengths_Å": {"H147–Ge15": 1.55, "Sb146–Ge7": 2.77, "Sb146–H147": 6.0}, "stiff_vibrations_per_cm": [1851, 2022], "bonded_neighbours_Å": {"Ge7": "Ge19 2.48, Ge23 2.54, Ge8 2.57, Sb146 2.77", "Ge15": "H147 1.55, Ge27 2.46, Ge31 2.48, Ge16 2.58", "Sb146": "H148 1.73, Ge11 2.71, Ge7 2.77, Ge23 2.86", "H147": "Ge15 1.55"}, "loewdin_charges_e": {"Ge7": 0.06, "Ge15": 0.08, "Sb146": 0.39, "H147": -0.03, "mean of all atoms": 0.03}, "gap_eV": {"r²SCAN+rVV10": 0.58, "HSE06-D3(BJ)": 0.88}, "band_edges_from_the_vacuum_eV": {"r²SCAN+rVV10": {"highest_filled": -5.03, "lowest_empty": -4.45}, "HSE06-D3(BJ)": {"highest_filled": -5.13, "lowest_empty": -4.25}}, "dipole_e_Å": -0.04, "other_bonds_since_the_reactants": "Ge23–Sb146 formed"}]}, "structures": {"about": "Positions in Å of the reacting groups and the atoms that hold them, with the vacuum along +z. The slab is periodic in its plane, so two bonded atoms may be printed a cell apart. The minima and saddles are r²SCAN+rVV10's.", "the surface before the step": "Ge7 8.57 4.03 15.73; Ge8 10.95 3.95 14.94; Ge11 8.65 8.00 15.30; Ge15 8.57 11.98 15.73; Ge16 10.95 12.05 14.94; Ge19 8.07 2.13 14.14; Ge23 8.12 5.91 14.10; Ge27 8.11 10.09 14.11; Ge31 8.08 13.87 14.13; Sb146 7.76 7.83 17.79; H147 7.66 9.54 17.90; H148 6.16 7.75 17.17", "the surface after the step": "Ge7 8.99 3.99 15.05; Ge8 11.46 4.00 15.76; Ge11 8.88 8.02 15.07; Ge15 8.85 12.06 15.41; Ge16 11.40 11.99 15.82; Ge19 8.08 1.87 14.13; Ge23 8.12 6.02 13.79; Ge27 8.08 10.13 14.09; Ge31 8.13 14.08 14.16; Sb146 7.98 6.00 16.64; H147 8.09 12.01 16.76; H148 6.29 6.07 16.27"}, "run_times": ["relaxations with the learned potential PET-MAD and D3(BJ) (148 atoms): 85 s on 8 vCPUs (AMD EPYC).", "r²SCAN+rVV10 relaxation in our DFT code, with the learned potential PET-MAD choosing the steps, 10 runs (148 to 150 atoms): 130 to 748 s each on 16 vCPUs (AMD EPYC, Intel Xeon).", "r²SCAN+rVV10 single point in our DFT code, with a search for lower electronic states, 9 runs (148 atoms): 230 to 1,333 s each on 16 vCPUs (AMD EPYC, Intel Xeon, Intel Xeon 6975P-C).", "search for the step's paths with the learned potential PET-MAD and D3(BJ), 2 runs (148 atoms): 3,611 to 8,871 s each on 16 vCPUs (AMD EPYC).", "r²SCAN+rVV10 search for saddles and their ends in our DFT code, with the learned potential PET-MAD choosing the steps, 2 runs (148 atoms): 8,777 to 14,295 s each on 16 vCPUs (Intel Xeon).", "search for the lowest product with the learned potential PET-MAD and D3(BJ) (148 atoms): 578 s on 16 vCPUs (AMD EPYC).", "rev-vdW-DF2 single point in our DFT code, with a search for lower electronic states, 3 runs (148 atoms): 149 to 494 s each on 16 vCPUs (AMD EPYC, Intel Xeon).", "RPBE single point in our DFT code, with a search for lower electronic states, 3 runs (148 atoms): 153 to 275 s each on 16 vCPUs (AMD EPYC, AMD EPYC 9755, Intel Xeon).", "HSE06-D3(BJ) single point in our DFT code, with a search for lower electronic states, 3 runs (148 atoms): 37 to 38 s each on one H100.", "r²SCAN+rVV10 force constants by finite differences in our DFT code, 2 runs (148 atoms): 3,086 to 3,511 s each on 16 vCPUs (Intel Xeon)."]}